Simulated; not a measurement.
{"formula": "CsAuPo", "space_group": "Pmma", "property": "electric field gradients and quadrupole couplings", "method": {"name": "r²SCAN+rVV10", "program": "dft", "known_error": "These runs use's own PAW data, which differ from the ground state's."}, "notes": ["The gradients are for atoms at rest. Vzz is the tensor's principal value of largest size. A coupling is the size of eQVzz/h, for the isotope's tabulated quadrupole moment Q (Stone, IAEA, INDC(NDS)-0833, 2021).", "Spin–orbit coupling is left out, which can move the gradients at and beside Au and Po. In our tests it moved some heavy elements' by next to nothing, and Bi's in Bi₂Se₃ by over half.", "We haven't compared a gradient at Po with measurement, so the known error doesn't cover it.", "The remaining notes are on the crystal's structure and ground state.", "Nearly all the compounds of Po from which the hull is built are copies of like elements' compounds, so a missing competing phase is likelier than usual.", "Without spin–orbit coupling, the gap in r²SCAN+rVV10 of a compound of Pb, Bi or Po can be far wider than the real one, as it is in PbTe and Bi₂Te₃.", "With spin–orbit coupling a gap in r²SCAN+rVV10 is usually too narrow, so it needn't be nearer the real one than the gap without."], "values": {"sites": {"Cs": {"Vzz_1e21_V_per_m2": 6.47, "asymmetry": 0.79, "isotope": "133Cs", "quadrupole_coupling_size_MHz": 0.537, "highest_NQR_line_MHz": 0.107}, "Au": {"Vzz_1e21_V_per_m2": -38.6, "asymmetry": 0.5, "Vzz_axis": "towards a neighbouring Po", "isotope": "197Au", "quadrupole_coupling_size_MHz": 510, "highest_NQR_line_MHz": 266}, "Po": {"Vzz_1e21_V_per_m2": -80.2, "asymmetry": 0.77}}}, "structure": {"cell": {"a": 5.959, "b": 5.506, "c": 7.372}, "sites": [["Cs", "2e", 0.25, 0, 0.2725], ["Au", "2b", 0, 0.5, 0], ["Po", "2f", 0.25, 0.5, 0.692]], "relaxed_in": "r²SCAN+rVV10", "starting_structure": "a guess, made by putting other elements into another crystal's structure, with its cell estimated from like compounds, by learned potentials and a fit to DFT's volumes"}, "ground_state": {"method": "r²SCAN+rVV10", "program": "dft", "energy_above_hull_meV_per_atom": 0, "magnetic_order": "none"}, "notes_on_the_results": {"notes": ["By Löwdin's projections in the DFT code, Au's d orbitals hold 9.75 electrons, and dxy + dx²−y² − (dxz + dyz)/2 − dz² is +0.12, with z along the axis of Vzz. These counts move charge from anions to cations, so they compare only between sites with like neighbours, and to about 0.03 electron. A positive imbalance makes Vzz more positive, but uneven p orbitals, which aren't counted, often outweigh it.", "The gradient at Au is less sure than the known error says. Those of linear gold(I) were 11 to 38% too small, and those of square-planar gold(III) up to 1.9 mm/s off, most of all where the measured one is near zero."]}, "run_times": {"this_property": ["r²SCAN+rVV10 single point with electric field gradients (6 atoms, 160 k-points): 26 s on 4 vCPUs (Intel Xeon).", "r²SCAN+rVV10 single point (6 atoms, 160 k-points): 31 s on 4 vCPUs (Intel Xeon).", "Together these used 3.8 vCPU-minutes."]}}